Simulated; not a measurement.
{"material": "amorphous Ga₀.₆Lu₀.₄O₁.₅ on 4H-SiC", "family": "amorphous insulators on GaN and silicon carbide", "design": {"channel": "4H-SiC", "host": "Ga", "guest": "Lu", "share": 0.4, "nitrogen": 0}, "what": "band alignment of amorphous Ga₀.₆Lu₀.₄O₁.₅ on 4H-SiC(0001)", "method": "The line-up is the mean of 10 stacks in r²SCAN, and the insulator's edges are the median of 6 vibrating cells in dielectric-dependent PBE0. All were quenched with the learned potential PET-MAD. The channel's edges are HSE06's, with spin–orbit coupling. The code is our DFT code, but for the channel's lattice and spin–orbit shift and the permittivity, which are VASP's. The interfaces are abrupt, with no interlayer. A stack has a gap if r²SCAN gives it over 0.3 eV at its one k-point. The others are averaged in, and the barriers are unsound if they are the majority. The optical permittivity is from r²SCAN in VASP.", "check_against_measurements": {"summary": "Barriers for holes were compared with 18 photoemission values from three groups, mostly of simple oxides on GaN. A change of insulator within one group's values was 0.63 eV off, against 1.03 eV for predicting no change, but among the metal oxides alone it was hardly better than predicting no change. Barriers for electrons failed the same check (1.6 eV off, no better than no change), and oxynitrides, the interface's own dipole and the other properties are unchecked.", "properties": {"barrier for holes": {"bar": "missed, with an error in a change of 0.63 eV, where 0.5 was allowed and predicting no change gives 1.03", "least_change_taken_as_resolved": "0.65 eV"}}, "failed": {"barrier for electrons": "an error in a change of 1.63 eV, against a bar of 0.50 and 1.60 for predicting no change"}}, "known_limit": "Against 12 measured cases on GaN and SiC, ten of this method's conduction edges were within about 0.8 eV, as often high as low. MgO's was about 3 eV too low, and that of an oxide of Al and Ti 1.5 eV too high. So a change in the barrier for electrons between insulators was no better than predicting none.", "caveats": ["By our own rule, a cell is partly crystallised if its cations' strongest Bragg peak is over half a perfect crystal's. Glassy ones have 0.15 to 0.4 of it, and some lie between.", "The hybrid's gaps of these glasses can miss those of real films by about 2 eV either way. Silica's is 9.9 eV against a measured 8.9 (Afanas'ev and Stesmans, 2000), and MgO's barriers on GaN are 2.3 eV for holes and 0.1 for electrons, against a measured 1.2 and 2.8 (Supardan and colleagues, 2019)."], "percent_of_stacks_with_a_gap": 100.0, "channel_gap_ev": 3.137, "values": {"electron_barrier_ev": -0.245, "hole_barrier_ev": 2.205, "insulator_gap_ev": 5.097, "density_g_cm3": 6.918, "optical_permittivity": 3.528}, "standard_errors_of_sampling": {"electron_barrier_ev": 0.102, "hole_barrier_ev": 0.12, "insulator_gap_ev": 0.097, "density_g_cm3": 0.051, "optical_permittivity": 0.026}, "partly_crystallised_but_counted_with_the_rest": {"stacks": "0 of 10", "cells_of_the_glass": "0 of 6"}, "definitions": "The barrier for holes is the channel's valence edge less the insulator's, and that for electrons is the insulator's conduction edge less the channel's. By our own rule, the glass's valence edge passes over one filled level for every 20 anions, which in oxides usually puts it 0.2 to 0.7 eV under the highest, and with nitrogen can put it further. Its conduction edge passes over up to as many empty levels that are spread over fewer than ten atoms.", "run_times": ["r²SCAN and HSE06 on the channel's crystal in our DFT code (8 atoms): 8 s on 16 vCPUs (Intel Xeon).", "melt, quench and vibrations of the glass with PET-MAD, 6 runs (115 atoms): 1,586 to 1,708 s each on 4 vCPUs (AMD EPYC, Intel Xeon).", "r²SCAN relaxation of the glass in our DFT code, 6 runs (115 atoms): 341 to 1,049 s each on 16 vCPUs (Intel Xeon).", "levels of the glass in our DFT code, once with HSE06 and twice with dielectric-dependent PBE0, 6 runs (115 atoms): 651 to 1,281 s each on 16 vCPUs (Intel Xeon).", "melt and quench of the insulator on the channel with PET-MAD, 10 runs (285 atoms): 728 to 1,676 s each on 16 vCPUs (AMD EPYC, Intel Xeon).", "r²SCAN relaxation of the stack in our DFT code, 10 runs (381 atoms): 230 to 863 s each on 16 vCPUs (Intel Xeon)."]}